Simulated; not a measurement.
{"formula": "BiNb3O9", "space_group": "P2_1/m", "property": "elastic stiffness", "method": {"name": "r²SCAN, from the stresses under strains of about 1% with the atoms relaxed, at 0 K", "program": "dft", "known_error": "In our tests of r²SCAN on semiconductors and insulators without moments, the bulk modulus was typically 6% from the measured one (167 crystals), and the shear modulus 4%, mostly too high (57)."}, "notes": ["The constants are the independent ones, in Voigt's notation, with x along a and y in the plane of a and b.", "The first three moduli are a polycrystal's, as Hill's means of Reuss's and Voigt's bounds, and they give the sound speeds and the Debye temperature. The hydrostatic bulk modulus is a single crystal's, in the limit of zero pressure. The minimum conductivity is Cahill's estimate of what vibrations alone would carry in the same solid fully disordered, at high temperature, and isn't the crystal's.", "An elastically stable crystal can still have unstable vibrations.", "The values leave out spin–orbit coupling."], "values": {"bulk_modulus_GPa": 117, "shear_modulus_GPa": 75.1, "young_modulus_GPa": 186, "poisson_ratio": 0.24, "elastically_stable": true, "elastic_constants_GPa": {"C11": 239, "C12": 49.5, "C13": 103, "C22": 295, "C23": 22.9, "C33": 189, "C44": 48.8, "C55": 99.3, "C66": 70.9, "C15": 2.4, "C25": 18.5, "C35": 5.8, "C46": -3.3}, "density_g_per_cm3": 6.27, "hydrostatic_bulk_modulus_GPa": 116, "bulk_modulus_bounds_GPa": [116, 119], "shear_modulus_bounds_GPa": [70.0, 80.2], "universal_anisotropy_index": 0.77, "bulk_over_shear_modulus": 1.56, "young_moduli_along_x_y_z_GPa": [177, 282, 144], "linear_compressibilities_along_x_y_z_per_TPa": [1.91, 2.81, 3.94], "longitudinal_sound_speed_km_per_s": 5.89, "transverse_sound_speed_km_per_s": 3.46, "mean_sound_speed_km_per_s": 3.84, "debye_temperature_K": 487, "minimum_lattice_thermal_conductivity_W_per_m_K": 1.3}, "structure": {"cell": {"a": 5.379, "b": 7.533, "c": 8.259, "beta": 92.17}, "sites": [["Bi", "2e", 0.0384, 0.25, 0.4396], ["Nb", "2a", 0, 0, 0], ["Nb", "4f", 0.4756, 0.0073, 0.701], ["O", "2e", 0.0887, 0.25, 0.9833], ["O", "2e", 0.3471, 0.25, 0.6593], ["O", "2e", 0.4348, 0.25, 0.3108], ["O", "4f", 0.1556, 0.5569, 0.7885], ["O", "4f", 0.2651, 0.5386, 0.4662], ["O", "4f", 0.3201, 0.552, 0.1214]], "relaxed_in": "r²SCAN", "starting_structure": "a calculated one from the Alexandria database"}, "ground_state": {"method": "r²SCAN", "program": "dft", "energy_above_hull_meV_per_atom": 13, "magnetic_order": "none"}, "notes_on_the_results": {"notes": ["The remaining notes are on the crystal's structure and ground state.", "Without spin–orbit coupling, a wide gap in r²SCAN of an oxide of Bi is typically within about 10% of the measured edge of absorption."]}, "run_times": {"this_property": ["r²SCAN relaxation in a fixed cell for the elastic constants, 9 runs (26 atoms, 60 k-points): from 20 s (5 steps) to 41 s (8 steps) on 16 vCPUs (AMD EPYC), summing to 5.0 min."]}}